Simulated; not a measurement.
{"formula": "CaGaSi", "space_group": "P6_3/mmc", "property": "plasma frequency and Fermi velocity", "method": {"name": "r²SCAN", "program": "The DFT code and BoltzTraP2 26.3.1", "known_error": "In our tests on 28 metals, its plasma frequencies missed the measured ones by 13% in the median and were mostly too high, most of all in the magnets Fe and FeSn, at 1.7 and 2.6 times the measured."}, "notes": ["BoltzTraP2 interpolated the bands from 208 irreducible k-points. The sums over the Fermi surface are at 300 K, without spin–orbit coupling. The plasma frequency is Drude's, unscreened. All electrons are taken to have one mean free path λ, which isn't calculated. Correlations that make electrons heavier are left out."], "structure": {"cell": {"a": 4.104, "c": 17.701}, "sites": [["Ca", "2a", 0, 0, 0], ["Ca", "2b", 0, 0, 0.25], ["Ga", "4f", "1/3", "2/3", 0.1394], ["Si", "4f", "1/3", "2/3", 0.6152]], "relaxed_in": "r²SCAN", "starting_structure": "a calculated one from the Alexandria database"}, "values": {"plasma_frequency_eV": 3.61, "rms_fermi_velocity_1e5_m_per_s": 5.24, "resistivity_times_mean_free_path_1e-16_ohm_m2": 20.6, "lowest_plasma_frequency_eV": 3.52, "highest_plasma_frequency_eV": 3.66, "resistivity_times_mean_free_path_along_best_axis_1e-16_ohm_m2": 19.5, "resistivity_times_mean_free_path_along_worst_axis_1e-16_ohm_m2": 23.3}, "ground_state": {"method": "r²SCAN", "program": "dft", "energy_above_hull_meV_per_atom": 0, "magnetic_order": "none"}, "notes_on_the_results": {"notes": ["The plasma frequency is 3.66 eV in the ab plane and 3.52 along c, with a root mean square of 3.61. On their own k-mesh, these sums have 0.39 states per eV and atom at the Fermi level.", "The resistivity times λ is 19.5 × 10⁻¹⁶ Ω m² in the ab plane and 23.3 along c, with a harmonic mean of 20.6."]}, "run_times": {"this_property": ["r²SCAN single point with band energies (12 atoms, 300 k-points, bands at 32 k-points): 24 s on 4 vCPUs (Intel Xeon).", "r²SCAN single point with band energies, 4 runs (12 atoms, 300 k-points): from 15 s (bands at 90 k-points) to 41 s (bands at 320 k-points) on 16 vCPUs (Intel Xeon), summing to 97 s.", "BoltzTraP2, band interpolation and Boltzmann transport, 3 runs (12 atoms): from 3 s (5 bands, 32 irreducible k-points) to 6 s (6 bands, 208 irreducible k-points) on 4 vCPUs (AMD EPYC), summing to 14 s.", "Together these used 28 vCPU-minutes."]}}